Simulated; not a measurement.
{"formula": "SrAu2Zn", "space_group": "R-3m", "property": "plasma frequency and Fermi velocity", "method": {"name": "r²SCAN", "program": "The DFT code and BoltzTraP2 26.3.1", "known_error": "In our tests on 28 metals, its plasma frequencies missed the measured ones by 13% in the median and were mostly too high, most of all in the magnets Fe and FeSn, at 1.7 and 2.6 times the measured."}, "notes": ["BoltzTraP2 interpolated the bands from 264 irreducible k-points. The sums over the Fermi surface are at 300 K, without spin–orbit coupling. The plasma frequency is Drude's, unscreened. All electrons are taken to have one mean free path λ, which isn't calculated. Correlations that make electrons heavier are left out."], "structure": {"cell": {"a": 4.519, "c": 15.886}, "sites": [["Sr", "3a", 0, 0, 0], ["Au", "6c", 0, 0, 0.2059], ["Zn", "3b", 0, 0, 0.5]], "relaxed_in": "r²SCAN", "starting_structure": "a calculated one from the Alexandria database"}, "values": {"plasma_frequency_eV": 5.9, "rms_fermi_velocity_1e5_m_per_s": 9.23, "resistivity_times_mean_free_path_1e-16_ohm_m2": 14.1, "lowest_plasma_frequency_eV": 3.42, "highest_plasma_frequency_eV": 6.81, "resistivity_times_mean_free_path_along_best_axis_1e-16_ohm_m2": 11.1, "resistivity_times_mean_free_path_along_worst_axis_1e-16_ohm_m2": 31.3}, "ground_state": {"method": "r²SCAN", "program": "dft", "energy_above_hull_meV_per_atom": 35, "magnetic_order": "none"}, "notes_on_the_results": {"notes": ["The plasma frequency is 6.81 eV in the ab plane and 3.42 along c, with a root mean square of 5.90. On their own k-mesh, these sums have 0.37 states per eV and atom at the Fermi level.", "The resistivity times λ is 11.1 × 10⁻¹⁶ Ω m² in the ab plane and 31.3 along c, with a harmonic mean of 14.1.", "The remaining notes are on the crystal's structure and ground state.", "Another structure of this formula, one from Alexandria in space group Pnma, lies 9 meV per atom below the crystal."]}, "run_times": {"this_property": ["r²SCAN single point with band energies, 3 runs (4 atoms, 675 k-points): from 8 s (bands at 80 k-points) to 14 s (bands at 320 k-points) on 4 vCPUs (AMD EPYC), summing to 34 s.", "BoltzTraP2, band interpolation and Boltzmann transport, 2 runs (4 atoms, 3 bands): 7 s (80 irreducible k-points) and 8 s (264 irreducible k-points) on 4 vCPUs (AMD EPYC).", "Together these used 3.3 vCPU-minutes."]}}